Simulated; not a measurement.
{"material": "ZrO2 with Ge on 6.25% of the cation sites and uncompensated vacancies on 3.12% of the O sites, stress-free", "series": ["ZrO2 with 2 Ge on cation sites and n uncompensated anion vacancies, in a cell of 32 formula units, stress-free: the number n changes", "Fluorite oxides with 2 Ge on cation sites and 2 uncompensated anion vacancies, in a cell of 32 formula units, stress-free: the host changes", "ZrO2 with 2 X on cation sites and 2 uncompensated anion vacancies, in a cell of 32 formula units, stress-free: the element X changes", "ZrO2 with n Ge on cation sites and 2 uncompensated anion vacancies, in a cell of 32 formula units, stress-free: the number n changes"], "method": "Plane-wave PAW DFT in our DFT code, with static nuclei, in a neutral periodic cell of 32 formula units, Zr30Ge2O62. Structures were searched with the learned potential PET-MAD, which also proposed the steps, and relaxed on r²SCAN+rVV10's forces at the k-point (¼, ¼, ¼). Values in r²SCAN, PBEsol and LDA are each relaxed again in that functional, on its own lattice, and HSE06's are single points on the r²SCAN+rVV10 structures. Energies, gaps and charges are taken on four k-points that include Γ, after a search for lower electronic states, which also tries spin in the main method, and in the others if the gap is narrow. A gap is between the last filled and the first empty level there, a defect's included. The smooth cutoff is centred at 570 eV, or 510 eV in HSE06. The cell's edges are free and its angles held. The polar phase's long axis is a, its polar and spacer layers alternate along b, and its polar axis is c. Space groups are those of the pure oxides. The starting state was tested for a plateau by relaxing its atoms further, towards 0.001 eV/Å, and then its cell if they moved, and any fall of over 0.5 meV per formula unit was kept. The reversed states and any minimum on a route weren't tested so. The cations are in one fixed quasi-random arrangement. Coordinations are Hoppe's effective ones, with their weighted bond lengths. The dopants' and vacancies' sites aren't searched again in the reversed state, so it can differ in energy. Uniform reversal is a climbing elastic band on which the rows of anions along c are held in step, as is the ions' net shift along a and b. The atoms are otherwise free. A barrier is its top over the starting state. That top wasn't tested for a second unstable direction, so a lower way may lie beside it. The polarisation is half the charge that a reversal moves along c, by Berry phases. Those phases, and the images' and the reversed state's energies, are at (¼, ¼, ¼). The steepest slope is the field along c at which the band's own path would run downhill throughout. Nothing is relaxed in a field, so it only estimates the intrinsic coercive field. Real films switch by nuclei and moving walls, at lower fields. The free path holds no atoms, and its barrier depends on the cell's size. It was searched with PET-MAD, on which its way between the saddles rests. The other methods have only the saddle that is highest in the main one.", "known_errors": ["The checks against measurements give mean differences, for r²SCAN+rVV10 unless another method is named. Our marks were set beforehand. A value's is in brackets, and changes between compositions or stresses have to be within 50% of their size, with 80% going the right way.", "The polarisation by the tetragonal route, against spontaneous ones inferred from Y-doped HfO2 films: 12% off on 3 values (mark 20%). This met our marks.", "That polarisation, against √3 times the remanent one of (111) HfO2 films with Ce, Y or Zr: 2.1 times as large on 5 values (mark 20%); the changes are 46% off; 2 of 2 go the right way. This missed our marks. A remanent value counts only the part of a film that is polar and switches.", "The steepest slope of a uniform reversal's energy against its polarisation, on the route where it's least, against the coercive fields along c of (111) HfO2 films with Ce, Y or Zr: 7.7 times as large on 5 values (mark 50%). This missed our marks. Films switch by nuclei and moving walls.", "Barriers have no measured values. Other dopants weren't checked, nor the effects of vacancies or strain.", "VASP's r²SCAN+rVV10 differs by 4% on 22 barriers (of 74 meV per formula unit on average).", "In undoped crystals, on 24 barriers (of 106 meV per formula unit on average), the differences from the RPA are 5% for r²SCAN+rVV10, 7% for r²SCAN, 5% for PBEsol, 9% for LDA and 12% for HSE06.", "The free path is searched twice, the second time harder, and the lower sound one is kept. ", "Our DFT code warns that the Berry phases' mesh is coarse, but 2×2×4 k-points changed 15 polarisations by 0.3% at most.", "Another quasi-random arrangement of the dopants changed 48 uniform barriers by 11% on average, and 37 meV per formula unit at most."], "starting_state": {"r²SCAN+rVV10": {"a_b_c_A": [5.287, 5.049, 5.109], "volume_per_cation_site_A3": 34.1, "by_element": {"Ge": {"coordination": 2.7, "bond_A": 1.943, "bader_charge_e": 1.34}, "Zr": {"coordination": 6.5, "bond_A": 2.138, "bader_charge_e": 2.68}, "O": {"coordination": 3.3, "bond_A": 2.13, "bader_charge_e": -1.34}}, "mean_anion_shifts_from_fluorite_A": {"tetragonal_along_a": 0.353, "polar_along_c": 0.236, "antipolar_along_c": 0.279}}, "gap_eV": {"r²SCAN+rVV10": 2.87, "HSE06": 3.61}}, "uniform_reversal": {"by the tetragonal structure": {"motion": "The threefold oxygens go back through their fluorite sites, and the same layers end polar.", "no_band_to_a_reversed_state": "In r²SCAN+rVV10 the reversed state relaxed to a structure nearer to the tetragonal phase. It ended 0.32 Å rms from the pure tetragonal phase, with 0 atoms over 0.7 Å from its sites, and 12% of the way to the polar phase.", "r²SCAN+rVV10": {"tetragonal_minimum": "a distorted one, in which only 49% of the Hf and Zr that could have eight bonds keep them", "anions'_mean_travel_against_the_cations_A": 0.201, "effective_charge_of_an_anion_over_that_travel_e": -2.03, "images": {"charge_switched_uC_per_cm2": [0.0, 5.1, 9.9, 13.7, 23.5, 31.8, 37.1], "energy_meV_per_formula_unit": [0.0, 8.4, 18.3, 22.2, 13.9, -4.0, -13.2], "largest_force_left_eV_per_A": 0.06}}, "top": {"r²SCAN+rVV10": {"a_b_c_A": [5.261, 5.082, 5.107], "volume_per_cation_site_A3": 34.13, "by_element": {"Ge": {"coordination": 2.5, "bond_A": 1.924, "bader_charge_e": 1.33}, "Zr": {"coordination": 6.3, "bond_A": 2.132, "bader_charge_e": 2.69}, "O": {"coordination": 3.2, "bond_A": 2.125, "bader_charge_e": -1.34}}, "mean_anion_shifts_from_fluorite_A": {"tetragonal_along_a": 0.332, "polar_along_c": 0.16, "antipolar_along_c": 0.16}}, "gap_eV": {"r²SCAN+rVV10": 3.27, "HSE06": 4.03}}}, "with the layers changing roles": {"motion": "The spacer layers turn polar as the polar ones turn into spacers. Halfway is the Pbcn structure, or the tetragonal one where the antipolar shift vanishes.", "barrier_meV_per_formula_unit": {"r²SCAN+rVV10": 47.5, "r²SCAN": 47.3, "PBEsol": 43.5, "LDA": 40.7, "HSE06": 46.2}, "polarisation_uC_per_cm2": {"r²SCAN+rVV10": 42.6, "r²SCAN": 38.1, "PBEsol": 41.4, "LDA": 43.8}, "steepest_slope_as_a_field_there_and_back_MV_per_cm": {"r²SCAN+rVV10": [12.5, 3.3], "r²SCAN": [16.8, 3.7], "PBEsol": [7.7, 3.1], "LDA": [8.9, 3.8]}, "reversed_state's_energy_meV_per_formula_unit": {"r²SCAN+rVV10": 36.6, "r²SCAN": 36.1, "PBEsol": 35.6, "LDA": 36.6}, "antipolar_shift_near_halfway_A": {"r²SCAN+rVV10": 0.03, "r²SCAN": 0.03, "PBEsol": 0.03, "LDA": 0.02}, "r²SCAN+rVV10": {"anions'_mean_travel_against_the_cations_A": 0.48, "effective_charge_of_an_anion_over_that_travel_e": -1.95, "images": {"charge_switched_uC_per_cm2": [0.0, 5.4, 10.8, 16.9, 23.8, 32.2, 41.6, 44.8, 47.4, 54.2, 61.8, 73.7, 85.2], "energy_meV_per_formula_unit": [0.0, 4.1, 12.1, 21.4, 26.8, 26.7, 23.1, 28.8, 35.8, 44.0, 47.5, 42.1, 36.6], "largest_force_left_eV_per_A": 0.07}}, "top": {"r²SCAN+rVV10": {"a_b_c_A": [5.231, 5.11, 5.105], "volume_per_cation_site_A3": 34.12, "by_element": {"Ge": {"coordination": 3.0, "bond_A": 1.976, "bader_charge_e": 1.38}, "Zr": {"coordination": 6.3, "bond_A": 2.134, "bader_charge_e": 2.69}, "O": {"coordination": 3.2, "bond_A": 2.13, "bader_charge_e": -1.34}}, "mean_anion_shifts_from_fluorite_A": {"tetragonal_along_a": 0.295, "polar_along_c": -0.108, "antipolar_along_c": 0.133}}, "gap_eV": {"r²SCAN+rVV10": 2.8, "HSE06": 3.55}}}, "across the cation planes": {"motion": "The threefold oxygens go on through a plane of cations, by the Pbcm structure. That moves charge the opposite way to the other two routes.", "barrier_meV_per_formula_unit": {"r²SCAN+rVV10": 123.1, "r²SCAN": 133.9, "PBEsol": 123.3, "LDA": 119.6, "HSE06": 151.6}, "polarisation_uC_per_cm2": {"r²SCAN+rVV10": 71.7, "r²SCAN": 73.5, "PBEsol": 70.5, "LDA": 69.9}, "steepest_slope_as_a_field_there_and_back_MV_per_cm": {"r²SCAN+rVV10": [11.8, 11.8], "r²SCAN": [12.6, 12.7], "PBEsol": [12.8, 12.9], "LDA": [12.9, 13.0]}, "reversed_state's_energy_meV_per_formula_unit": {"r²SCAN+rVV10": -1.4, "r²SCAN": -1.3, "PBEsol": -2.2, "LDA": -2.2}, "r²SCAN+rVV10": {"anions'_mean_travel_against_the_cations_A": 0.764, "effective_charge_of_an_anion_over_that_travel_e": -2.06, "images": {"charge_switched_uC_per_cm2": [0.0, 7.3, 19.4, 34.5, 51.4, 71.4, 90.3, 106.8, 120.7, 133.4, 143.4], "energy_meV_per_formula_unit": [0.0, 6.8, 29.7, 62.2, 102.4, 123.1, 105.2, 66.7, 35.9, 8.9, -1.4], "largest_force_left_eV_per_A": 0.06}}, "top": {"r²SCAN+rVV10": {"a_b_c_A": [5.314, 4.971, 5.053], "volume_per_cation_site_A3": 33.37, "by_element": {"Ge": {"coordination": 3.1, "bond_A": 1.972, "bader_charge_e": 1.36}, "Zr": {"coordination": 6.1, "bond_A": 2.125, "bader_charge_e": 2.67}, "O": {"coordination": 3.0, "bond_A": 2.109, "bader_charge_e": -1.33}}, "mean_anion_shifts_from_fluorite_A": {"tetragonal_along_a": 0.36, "polar_along_c": 0.608, "antipolar_along_c": 0.607}}, "gap_eV": {"r²SCAN+rVV10": 2.97, "HSE06": 3.69}}}}, "easiest_uniform_route": {"r²SCAN+rVV10": "with the layers changing roles", "r²SCAN": "with the layers changing roles", "PBEsol": "with the layers changing roles", "LDA": "with the layers changing roles", "HSE06": "with the layers changing roles"}, "lowest_free_path_found": {"search": "PET-MAD relaxed 8 paths, towards 2 reversed states. The one that was kept, by its r²SCAN+rVV10 top, began as the route across the cation planes, taken by single rows of oxygen. It has 8 high summits in PET-MAD, of which r²SCAN+rVV10 refined 2.", "barrier_meV_per_formula_unit": {"r²SCAN+rVV10": 38.3, "PBEsol": 36.9, "LDA": 34.8, "HSE06": 50.2}, "PET-MAD": {"deepest_well_on_the_way_under_both_polar_states_meV_per_formula_unit": 4}, "r²SCAN+rVV10": {"barrier_eV_per_cell": 1.23, "barrier_over_the_lowest_uniform_one": 0.81, "rows_of_oxygen_at_the_top": {"under a fifth of the way": 4, "on their way": 3, "over four fifths of the way": 1}}, "top": {"r²SCAN+rVV10": {"a_b_c_A": [5.27, 5.017, 5.098], "volume_per_cation_site_A3": 33.7, "by_element": {"Ge": {"coordination": 3.2, "bond_A": 2.002, "bader_charge_e": 1.35}, "Zr": {"coordination": 6.5, "bond_A": 2.138, "bader_charge_e": 2.68}, "O": {"coordination": 3.3, "bond_A": 2.13, "bader_charge_e": -1.34}}, "mean_anion_shifts_from_fluorite_A": {"tetragonal_along_a": 0.335, "polar_along_c": 0.512, "antipolar_along_c": 0.513}}, "gap_eV": {"r²SCAN+rVV10": 2.85, "HSE06": 3.58}}}, "changes": {"from": "ZrO2 with Ge on 6.25% of the cation sites, stress-free", "the barrier to uniform reversal with the layers changing roles, in meV per formula unit": {"r²SCAN+rVV10": 33.1, "PBEsol": 27.1, "HSE06": 31.1, "methods_agree_on_the_sign": "yes among these, but there is no value in r²SCAN", "note": "The other case's record lists a doubt on this."}, "the barrier to uniform reversal across the cation planes, in meV per formula unit": {"r²SCAN+rVV10": -20.2, "r²SCAN": -26.9, "PBEsol": -19.9, "LDA": -15.3, "HSE06": -32.0, "methods_agree_on_the_sign": "yes"}, "the barrier on the lowest free path found, in meV per formula unit": {"r²SCAN+rVV10": 33.5, "PBEsol": 29.2, "LDA": 29.3, "HSE06": 45.5, "methods_agree_on_the_sign": "yes among these, but there is no value in r²SCAN", "note": "The other case's record lists a doubt on this. The two paths lead to different reversed states, by different routes, which the methods can rank differently."}, "the polarisation that reverses across the cation planes, in μC/cm²": {"r²SCAN+rVV10": -5.3, "r²SCAN": -5.5, "PBEsol": -5.3, "LDA": -5.3, "methods_agree_on_the_sign": "yes"}}, "r²SCAN+rVV10_structure_at_the_top_with_the_layers_changing_roles": {"cell_A": [[10.462, 0.0, 0.0], [0.0, 10.22, 0.0], [0.0, 0.0, 10.21]], "fractional_positions": {"Ge": "0.0021 0.0154 0.0184; 0.2423 0.5175 0.2654", "Zr": "0.0078 0.0017 0.5255; 0.9825 0.2525 0.2763; 0.9945 0.2673 0.7738; 0.0166 0.4933 0.0330; 0.0105 0.4914 0.5138; 0.9860 0.7570 0.2756; 0.0184 0.7405 0.7577; 0.2312 0.9863 0.2753; 0.2462 0.9994 0.7658; 0.2345 0.2292 0.0105; 0.2595 0.2606 0.5207; 0.2453 0.4994 0.7811; 0.2630 0.7603 0.0275; 0.2618 0.7566 0.5215; 0.5056 0.0110 0.0239; 0.5034 0.0002 0.5262; 0.4918 0.2482 0.2789; 0.4905 0.2636 0.7774; 0.5109 0.5189 0.0113; 0.5079 0.4931 0.5235; 0.4946 0.7576 0.2762; 0.4985 0.7523 0.7631; 0.7396 0.9970 0.2731; 0.7485 0.0185 0.7624; 0.7493 0.2534 0.0189; 0.7577 0.2635 0.5262; 0.7369 0.5004 0.2750; 0.7579 0.5167 0.7756; 0.7573 0.7562 0.0284; 0.7628 0.7619 0.5304", "O": "0.1510 0.0831 0.1133; 0.0737 0.0955 0.3600; 0.1600 0.1185 0.6227; 0.0985 0.1266 0.8787; 0.0965 0.3418 0.1358; 0.1230 0.3450 0.4083; 0.1096 0.3823 0.6516; 0.1465 0.3688 0.8944; 0.1774 0.5952 0.1066; 0.0889 0.5976 0.3588; 0.1575 0.6275 0.6329; 0.0948 0.6058 0.8749; 0.1202 0.8390 0.1558; 0.1375 0.8611 0.4022; 0.1127 0.8779 0.6420; 0.1661 0.8571 0.8789; 0.3978 0.1711 0.1205; 0.3289 0.1367 0.3749; 0.4112 0.1417 0.6329; 0.3480 0.1301 0.8778; 0.4027 0.3694 0.4119; 0.3581 0.3884 0.6547; 0.3922 0.3819 0.9137; 0.4189 0.6558 0.1228; 0.3324 0.6497 0.3687; 0.4108 0.6407 0.6238; 0.3575 0.6343 0.8794; 0.3591 0.9042 0.1414; 0.3919 0.8865 0.3976; 0.3619 0.8847 0.6461; 0.4212 0.8822 0.8953; 0.6493 0.1294 0.1371; 0.5810 0.1045 0.3747; 0.6561 0.1215 0.6220; 0.5975 0.1390 0.8858; 0.5720 0.3881 0.1514; 0.6443 0.3662 0.3957; 0.6095 0.3746 0.6497; 0.6508 0.3948 0.8989; 0.6622 0.6205 0.1289; 0.5813 0.6080 0.3739; 0.6594 0.6236 0.6310; 0.6112 0.6416 0.8834; 0.6020 0.8796 0.1452; 0.6441 0.8647 0.3968; 0.6127 0.8788 0.6492; 0.6862 0.9041 0.9082; 0.9034 0.1365 0.1194; 0.8284 0.1465 0.3756; 0.9091 0.1445 0.6274; 0.8414 0.1607 0.8677; 0.8410 0.3801 0.1480; 0.8856 0.3906 0.3958; 0.8586 0.3900 0.6476; 0.9000 0.4056 0.8928; 0.9141 0.6335 0.1293; 0.8330 0.6440 0.3813; 0.9115 0.6372 0.6247; 0.8537 0.6785 0.8698; 0.8492 0.8717 0.1613; 0.8897 0.8891 0.4059; 0.8671 0.8870 0.6647"}}, "notes_on_the_results": {"doubts": ["In r²SCAN no saddle was found near the free path's top, so it has no value there."]}, "run_times": ["tighter r²SCAN+rVV10 relaxations of the phases in our DFT code, 4 runs (94 atoms): 75 to 133 s each on 8 vCPUs (Intel Xeon).", "one route's r²SCAN+rVV10 relaxations and elastic bands in our DFT code, with starts and steps from PET-MAD, 3 runs (94 atoms): 1,054 to 1,264 s each on 8 vCPUs (AMD EPYC).", "a search for paths with PET-MAD, and its r²SCAN+rVV10 saddles in our DFT code, 2 runs (94 atoms): 790 to 1,064 s each on 16 vCPUs (AMD EPYC).", "r²SCAN+rVV10 single points in our DFT code, with a search for lower electronic states and Bader charges (94 atoms): 799 s on 8 vCPUs (AMD EPYC).", "the phases, bands and saddle relaxed again in r²SCAN, in our DFT code, with steps from PET-MAD (94 atoms): 925 s on 8 vCPUs (AMD EPYC).", "tighter r²SCAN relaxations of the phases in our DFT code (94 atoms): 242 s on 8 vCPUs (Intel Xeon).", "r²SCAN single points in our DFT code, with a search for lower electronic states (94 atoms): 447 s on 8 vCPUs (Intel Xeon).", "the phases, bands and saddle relaxed again in PBEsol, in our DFT code, with steps from PET-MAD (94 atoms): 2,470 s on 8 vCPUs (Intel Xeon).", "tighter PBEsol relaxations of the phases in our DFT code (94 atoms): 399 s on 8 vCPUs (Intel Xeon).", "PBEsol single points in our DFT code, with a search for lower electronic states (94 atoms): 323 s on 8 vCPUs (Intel Xeon).", "the phases, bands and saddle relaxed again in LDA, in our DFT code, with steps from PET-MAD (94 atoms): 802 s on 8 vCPUs (AMD EPYC).", "tighter LDA relaxations of the phases in our DFT code (94 atoms): 146 s on 8 vCPUs (Intel Xeon).", "LDA single points in our DFT code, with a search for lower electronic states (94 atoms): 144 s on 8 vCPUs (Intel Xeon).", "HSE06 single points in our DFT code, with a search for lower electronic states (94 atoms): 54 s on one H100.", "r²SCAN+rVV10 single points in our DFT code, with a search for lower electronic states and Berry phases (94 atoms): 781 s on 16 vCPUs (Intel Xeon).", "r²SCAN single points in our DFT code, with a search for lower electronic states and Berry phases (94 atoms): 991 s on 8 vCPUs (Intel Xeon).", "PBEsol single points in our DFT code, with a search for lower electronic states and Berry phases (94 atoms): 267 s on 8 vCPUs (Intel Xeon).", "LDA single points in our DFT code, with a search for lower electronic states and Berry phases (94 atoms): 280 s on 8 vCPUs (Intel Xeon)."]}